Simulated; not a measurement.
{"series": "A radical breaks one of a surface atom's bonds (the etchant: H; the surface: Si₀.₅Ge₀.₅(100)-(2×1), with one H on each dimer atom; the site: 1; the atom's end groups at first: H; the atom that the radical attacks: the reacting one; the kind of bond: one to the solid; the earlier steps' gas: H₂)", "what_changes": "the number of earlier steps on that atom, and where an atom has unlike bonds the one that breaks", "about": "These values are gathered from the members' own records, and the series may have further members that aren't given here. A pair of members is compared in the methods that have both. The methods disagree on it if two put it in opposite orders, each by more than any stated margin, and it's otherwise too close to tell if one is within that margin. Signs are counted likewise. A percentage is null where the mean size is within the margin. Agreement between methods doesn't show that they're right.", "quantities": [{"quantity": "the largest rise on the whole way from the reactants to the products, any desorption included, in eV", "methods_and_checks": [{"for": ["0, (*Ge)₂(*SiH)GeH, bond to *Ge (a back bond)", "1, (*Ge)₂GeH₂, bond to *Ge (a back bond)"], "about": "Plane-wave PAW DFT on slabs in the DFT code, with no zero-point terms. A learned potential proposed the structures, r²SCAN+rVV10 converged them, and any other method is a single point on those. For five abstractions of H from silanes and germane by H or Br atoms in the gas, whose measured activation energies are 0.03 to 0.22 eV, r²SCAN+rVV10 and HSE06-D3(BJ) gave no barrier, and CCSD(T) on r²SCAN+rVV10's paths was 67% too low, so all missed our mark. The highest step of one atom's removal didn't predict the measured activation energies of eight whole etches of Si and SiO₂, and missed our mark. Three of those, all by halogens or their atoms, had a stage for which no path to a stable product was found, and the other five were off by 0.8 eV on average (about 80%). RPBE has no dispersion term, so can put a state that dispersion binds, as it does a large adsorbed molecule, far too high. The methods' agreement is therefore also counted without it. A value “on a cluster” is a hybrid's on the slab, corrected to the named method on a cluster that is cut from it, and so isn't independent of that hybrid's."}, {"for": ["0, (*Ge)₂(*SiH)GeH, bond to *SiH (a dimer bond)", "2, (*Ge)GeH₃, bond to *Ge (a back bond)"], "about": "Plane-wave PAW DFT on slabs in the DFT code, with no zero-point terms. A learned potential proposed the structures, r²SCAN+rVV10 converged them, and any other method is a single point on those. For five abstractions of H from silanes and germane by H or Br atoms in the gas, whose measured activation energies are 0.03 to 0.22 eV, r²SCAN+rVV10 and HSE06-D3(BJ) gave no barrier, and CCSD(T) on r²SCAN+rVV10's paths was 67% too low, so all missed our mark. The highest step of one atom's removal didn't predict the measured activation energies of eight whole etches of Si and SiO₂, and missed our mark. Three of those, all by halogens or their atoms, had a stage for which no path to a stable product was found, and the other five were off by 0.8 eV on average (about 80%). RPBE has no dispersion term, so can put a state that dispersion binds, as it does a large adsorbed molecule, far too high. The methods' agreement is therefore also counted without it."}], "members": [{"member": "0, (*Ge)₂(*SiH)GeH, bond to *Ge (a back bond)", "note": "No saddle was found. Its own record lists a doubt. A search for the etchant's first reaction there has a record of its own. Its path was found by leading the etchant in along one line, and a free one may react elsewhere first.", "r²SCAN+rVV10": 0.0}, {"member": "0, (*Ge)₂(*SiH)GeH, bond to *SiH (a dimer bond)", "note": "No saddle was found. Its own record lists a doubt. A search for the etchant's first reaction there has a record of its own. Its path was found by leading the etchant in along one line, and a free one may react elsewhere first.", "r²SCAN+rVV10": 0.0}, {"member": "1, (*Ge)₂GeH₂, bond to *Ge (a back bond)", "note": "No saddle was found. Its own record lists a doubt. A search for the etchant's first reaction there has a record of its own. Its path was found by leading the etchant in along one line, and a free one may react elsewhere first.", "r²SCAN+rVV10": 0.0}, {"member": "2, (*Ge)GeH₃, bond to *Ge (a back bond)", "note": "No saddle was found. Its own record lists a doubt. Earlier steps left its group in a pit, and the value includes the relief of any strain there.", "HSE06-D3(BJ)": 0.36, "RPBE": 0.0}]}, {"quantity": "the reaction energy, in eV", "methods_and_checks": [{"for": ["0, (*Ge)₂(*SiH)GeH, bond to *Ge (a back bond)", "1, (*Ge)₂GeH₂, bond to *Ge (a back bond)"], "about": "Plane-wave PAW DFT on slabs in the DFT code, with no zero-point terms. A learned potential proposed the structures, r²SCAN+rVV10 converged them, and any other method is a single point on those. For five abstractions of H from silanes and germane by H or Br atoms in the gas, whose measured activation energies are 0.03 to 0.22 eV, r²SCAN+rVV10 and HSE06-D3(BJ) gave no barrier, and CCSD(T) on r²SCAN+rVV10's paths was 67% too low, so all missed our mark. The highest step of one atom's removal didn't predict the measured activation energies of eight whole etches of Si and SiO₂, and missed our mark. Three of those, all by halogens or their atoms, had a stage for which no path to a stable product was found, and the other five were off by 0.8 eV on average (about 80%). RPBE has no dispersion term, so can put a state that dispersion binds, as it does a large adsorbed molecule, far too high. The methods' agreement is therefore also counted without it. A value “on a cluster” is a hybrid's on the slab, corrected to the named method on a cluster that is cut from it, and so isn't independent of that hybrid's."}, {"for": ["0, (*Ge)₂(*SiH)GeH, bond to *SiH (a dimer bond)", "2, (*Ge)GeH₃, bond to *Ge (a back bond)"], "about": "Plane-wave PAW DFT on slabs in the DFT code, with no zero-point terms. A learned potential proposed the structures, r²SCAN+rVV10 converged them, and any other method is a single point on those. For five abstractions of H from silanes and germane by H or Br atoms in the gas, whose measured activation energies are 0.03 to 0.22 eV, r²SCAN+rVV10 and HSE06-D3(BJ) gave no barrier, and CCSD(T) on r²SCAN+rVV10's paths was 67% too low, so all missed our mark. The highest step of one atom's removal didn't predict the measured activation energies of eight whole etches of Si and SiO₂, and missed our mark. Three of those, all by halogens or their atoms, had a stage for which no path to a stable product was found, and the other five were off by 0.8 eV on average (about 80%). RPBE has no dispersion term, so can put a state that dispersion binds, as it does a large adsorbed molecule, far too high. The methods' agreement is therefore also counted without it."}], "members": [{"member": "0, (*Ge)₂(*SiH)GeH, bond to *Ge (a back bond)", "note": "Its own record lists a doubt. A search for the etchant's first reaction there has a record of its own.", "r²SCAN+rVV10": -1.07, "CCSD(T) on a cluster": -0.97, "HSE06-D3(BJ)": -0.98, "rev-vdW-DF2": -1.19, "RPBE": -1.01, "ωB97M-V on a cluster": -1.08}, {"member": "0, (*Ge)₂(*SiH)GeH, bond to *SiH (a dimer bond)", "note": "Its own record lists a doubt. A search for the etchant's first reaction there has a record of its own.", "r²SCAN+rVV10": -1.21, "HSE06-D3(BJ)": -1.15, "rev-vdW-DF2": -1.26, "RPBE": -1.01, "ωB97M-V": -1.14}, {"member": "1, (*Ge)₂GeH₂, bond to *Ge (a back bond)", "note": "Its own record lists a doubt. A search for the etchant's first reaction there has a record of its own.", "r²SCAN+rVV10": -1.09, "CCSD(T) on a cluster": -1.02, "HSE06-D3(BJ)": -1.01, "rev-vdW-DF2": -1.22, "RPBE": -1.06, "ωB97M-V on a cluster": -1.12}, {"member": "2, (*Ge)GeH₃, bond to *Ge (a back bond)", "note": "Its own record lists a doubt. Earlier steps left its group in a pit, and the value includes the relief of any strain there.", "r²SCAN+rVV10": -1.42, "HSE06-D3(BJ)": -1.18, "RPBE": -2.01}]}]}